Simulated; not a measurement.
{"formula": "RhTe2", "space_group": "C2/m", "property": "plasma frequency and Fermi velocity", "method": {"name": "r²SCAN", "program": "The DFT code and BoltzTraP2 26.3.1", "known_error": "In our tests on 28 metals, its plasma frequencies missed the measured ones by 13% in the median and were mostly too high, most of all in the magnets Fe and FeSn, at 1.7 and 2.6 times the measured."}, "notes": ["BoltzTraP2 interpolated the bands from 728 irreducible k-points. The sums over the Fermi surface are at 300 K, without spin–orbit coupling. The plasma frequency is Drude's, unscreened. All electrons are taken to have one mean free path λ, which isn't calculated. Correlations that make electrons heavier are left out."], "values": {"plasma_frequency_eV": 2.26, "rms_fermi_velocity_1e5_m_per_s": 4.75, "resistivity_times_mean_free_path_1e-16_ohm_m2": 50.0, "lowest_plasma_frequency_eV": 1.11, "highest_plasma_frequency_eV": 2.84, "resistivity_times_mean_free_path_along_best_axis_1e-16_ohm_m2": 34.2, "resistivity_times_mean_free_path_along_worst_axis_1e-16_ohm_m2": 176}, "structure": {"cell": {"a": 20.063, "b": 4.018, "c": 5.383, "beta": 90.09}, "sites": [["Rh", "2a", 0, 0, 0], ["Rh", "4i", 0.341, 0, 0.5095], ["Te", "4i", 0.1207, 0, 0.208], ["Te", "4i", 0.2178, 0, 0.7374], ["Te", "4i", 0.4561, 0, 0.2828]], "relaxed_in": "r²SCAN", "starting_structure": "a calculated one from the Alexandria database"}, "ground_state": {"method": "r²SCAN", "program": "dft", "energy_above_hull_meV_per_atom": 0, "magnetic_order": "none"}, "notes_on_the_results": {"notes": ["The plasma frequency is 2.84 eV at 28° from [10−1], 2.46 along b and 1.11 at 32° from [101], with a root mean square of 2.26. On their own k-mesh, these sums have 0.21 states per eV and atom at the Fermi level.", "The resistivity times λ is 34.2 × 10⁻¹⁶ Ω m² at 27° from [10−1], 39.9 along b and 176 at 33° from [101], with a harmonic mean of 50.0."]}, "run_times": {"this_property": ["r²SCAN single point with band energies, 5 runs (9 atoms, 200 k-points): from 11 s (bands at 112 k-points) to 31 s (bands at 728 k-points) on 16 vCPUs (AMD EPYC), summing to 1.7 min.", "BoltzTraP2, band interpolation and Boltzmann transport, 3 runs (9 atoms, 4 bands): from 3 s (112 irreducible k-points) to 4 s (728 irreducible k-points) on 4 vCPUs (AMD EPYC), summing to 10 s.", "Together these used 28 vCPU-minutes."]}}